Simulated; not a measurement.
{"formula": "Ca4Mg3Cu", "space_group": "P4/mmm", "property": "Bader charges", "method": {"name": "r²SCAN, with Bader's analysis of the density", "program": "our DFT code", "known_error": "In our tests on over 100 crystals, our DFT code's and VASP's mean charges of an element differed by 0.01 e in the median, and by about 0.3 e at most, in perchlorates, where our DFT code's match a calculation with all the electrons."}, "notes": ["Sites are numbered by element in the order of the structure's list, and are given only where an element's atoms differ by 0.05 e or more.", "A Bader charge is not an oxidation state: in a salt it's usually smaller, and in an alloy it also counts how the atoms share the space.", "Our own script averages the atoms' charges, and gives any maximum of the density on a bond between two like atoms of a non-metal or metalloid to those atoms.", "Electrons between the atoms, as in an electride, count as an atom's unless the density has a maximum there."], "structure": {"cell": {"a": 3.707, "c": 16.775}, "sites": [["Ca", "2g", 0, 0, 0.1323], ["Ca", "2g", 0, 0, 0.3992], ["Mg", "1c", 0.5, 0.5, 0], ["Mg", "2h", 0.5, 0.5, 0.2643], ["Cu", "1d", 0.5, 0.5, 0.5]], "relaxed_in": "r²SCAN", "starting_structure": "a calculated one from the Alexandria database"}, "values": {"mean_charges_e": {"Ca": 1.21, "Mg": -1.08, "Cu": -1.6}, "charges_of_unlike_sites_e": {"Ca1": 1.17, "Ca2": 1.25, "Mg1": -1.17, "Mg2": -1.03}, "mean_basin_volumes_Å3": {"Ca": 17.5, "Mg": 41.8, "Cu": 35.1}}, "ground_state": {"method": "r²SCAN", "program": "our DFT code", "energy_above_hull_meV_per_atom": 66, "magnetic_order": "none"}, "run_times": {"this_property": ["Our DFT code, r²SCAN single point with Bader charges (8 atoms, 392 k-points): 22 s on 4 vCPUs (AMD EPYC)."]}}